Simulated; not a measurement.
{"formula": "CdGa4Sb4Se", "space_group": "R3m", "property": "large polarons", "method": {"name": "r²SCAN+rVV10, by Fröhlich's model and Feynman's solution of it, from the band masses, the Born charges and the vibrations at Γ, with the response to a field in r²SCAN", "program": "dft", "known_error": "In our tests on six simple semiconductors and halides, the electrons' coupling lay within 20% of the value that follows from measurements in five (listed by Devreese, arXiv:cond-mat/0004497) and was half of it in CuCl (whose measured phonon we took from memory), and holes, edges of d or f bands and compounds of Pb, Bi or Po weren't tested."}, "notes": ["Spin–orbit coupling is left out. Where an edge is made of the levels of Sb or Se, other than s levels, it can change that carrier's mass severalfold, and the other values change with the mass.", "Masses are in electron masses, at the polar phonons' energy from each band edge, and α is the Fröhlich coupling. The model leaves out short-range forces, which can trap a carrier whatever its α.", "The remaining notes are on the crystal's structure and ground state.", "The ground state's two gaps alone don't show whether spin–orbit coupling has inverted the bands.", "With spin–orbit coupling a gap in r²SCAN+rVV10 is usually too narrow, unless the bands are inverted, so it needn't be nearer the real one than the gap without."], "caution": "Some of these results are doubtful; see the notes after them.", "values": {"electron_frohlich_coupling": 0.044, "electron_polaron_binding_meV": 1.1, "electron_polaron_mass_m_e": 0.04, "hole_frohlich_coupling": 0.13, "hole_polaron_binding_meV": 3.3, "hole_polaron_mass_m_e": 0.35, "mean_longitudinal_polar_phonon_meV": 25}, "structure": {"cell": {"a": 4.312, "c": 53.007}, "sites": [["Cd", "3a", 0, 0, 0], ["Ga", "3a", 0, 0, 0.1981], ["Ga", "3a", 0, 0, 0.3986], ["Ga", "3a", 0, 0, 0.5979], ["Ga", "3a", 0, 0, 0.7982], ["Sb", "3a", 0, 0, 0.1481], ["Sb", "3a", 0, 0, 0.5479], ["Sb", "3a", 0, 0, 0.7481], ["Sb", "3a", 0, 0, 0.9478], ["Se", "3a", 0, 0, 0.3526]], "relaxed_in": "r²SCAN+rVV10", "starting_structure": "a calculated one, made by putting other elements into a structure from the Materials Project or the Crystallography Open Database and relaxing it with the learned potential PET-OMat"}, "ground_state": {"method": "r²SCAN+rVV10", "program": "dft", "energy_above_hull_meV_per_atom": 7, "magnetic_order": "none"}, "notes_on_the_results": {"notes": ["ε∞ is 13.18 and ε₀ is 15.1, and 1/ε∞ − 1/ε₀, as a mean over directions, is 0.00953. The longitudinal polar modes that screen most lie between 19 and 31 meV.", "Electrons, at Γ: the conductivity mass is 0.040, and α uses ⟨√m⟩² = 0.038. Summed over the polar modes, α is 0.04, and with a mean phonon of 25 meV the length √(ħ/2mω) is 63.5 Å. The polaron is bound by 1.1 meV, and its mass is 0.040.", "Holes, at Γ: the conductivity mass is 0.34, and α uses ⟨√m⟩² = 0.31, over 2 bands. Summed over the polar modes, α is 0.13, and with a mean phonon of 25 meV the length √(ħ/2mω) is 22.1 Å. The polaron is bound by 3.3 meV, and its mass is 0.35. With the band's anisotropy, the coupling adds to the polaron's mass, to first order, as α = 0.16 would in a round band. By direction and band, the masses run from about 0.029 to 2.3 or more, so one mass stands for them only roughly.", "Each band within 0.12 eV of an edge is calculated out to 0.4 Å⁻¹ from it, and interpolated smoothly between the calculated directions. The conductivity mass is from the carriers' mean squared speed in those bands, by Boltzmann's weights. Their kT is set to two fifths of the phonons' energy, so that a parabolic band's current would be carried at that energy.", "For the coupling and the range of masses, a band is taken as a parabola in each direction, which understates α and the polaron's mass where it flattens further out. Where it doesn't reach the phonons' energy, the parabola is fitted where it comes nearest to that, and is rough. In the coupling, a split-off band counts by its Boltzmann factor at 300 K, or is left out if it's over 0.04 eV away and flat in some direction. A polaron's mass is the conductivity mass times the factor that Feynman's whole solution gives for the ellipsoid that best fits its band.", "With so narrow a calculated gap, ε∞ and a light band's mass can be far off, and the polarons' values with them.", "Spin–orbit coupling may invert the bands, and these values, which leave it out, could then be far off.", "The remaining notes are on the crystal's structure and ground state.", "In r²SCAN+rVV10, a gap as narrow as this crystal's is often half the real one, or less."]}, "run_times": {"this_property": ["r²SCAN+rVV10 finite-difference Γ-point phonons with their ground state (10 atoms, 169 k-points): 7.6 min on 4 vCPUs (Intel Xeon 6975P-C).", "r²SCAN DFPT permittivity and Born charges with their ground state (10 atoms, 169 k-points, 1,352-point k-mesh for the density and further k-points of its own for the field's response): 5.6 min on 16 vCPUs (AMD EPYC).", "r²SCAN+rVV10 single point with band energies (10 atoms, 100 k-points, bands at 56 k-points): 12 s on 16 vCPUs (AMD EPYC).", "r²SCAN+rVV10 single point with band energies (10 atoms, 100 k-points, bands at 169 k-points): 74 s on 4 vCPUs (Intel Xeon).", "Together these used 2.1 vCPU-hours."]}}